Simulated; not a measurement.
{"formula": "Mn4Si7", "space_group": "P-4c2", "property": "electric field gradients and quadrupole couplings", "method": {"name": "r²SCAN", "program": "dft", "known_error": "In our tests on 74 crystals, none a known magnet or with a U, 83 quadrupole couplings lay typically 10% from the measured ones, but small ones can be far off, and in four salts with nearly degenerate d orbitals Fe's Mössbauer splittings were mostly 1.6 to 3 times too large."}, "notes": ["The gradients are for atoms at rest. Vzz is the tensor's principal value of largest size. A coupling is the size of eQVzz/h, for the isotope's tabulated quadrupole moment Q (Stone, IAEA, INDC(NDS)-0833, 2021). A site's number counts its element's sites in the structure's order.", "The gradients are those of the magnetic state, whose order, uneven filling of the orbitals or slight distortion can give a site a gradient or an asymmetry that the structure's symmetry forbids. Where it makes a site's atoms differ, the largest is given. An NQR line leaves out the hyperfine field of that order, which would split it.", "The remaining notes are on the crystal's structure and ground state.", "A real form can lie above another if it is made at high pressure or temperature. DFT can also misrank two forms, as r²SCAN puts rutile above anatase, and hcp Co above bcc.", "In an intermetallic compound, boride, carbide or silicide of a transition metal, the gap in r²SCAN can be too wide as well as too narrow.", "r²SCAN can choose the wrong magnetic order, or give one to a crystal that really has none."], "caution": "Some of these results are doubtful; see the notes after them.", "values": {"sites": {"Mn1": {"Vzz_1e21_V_per_m2": -2.74, "asymmetry": 0.4, "Vzz_axis": "at right angles to c", "isotope": "55Mn", "quadrupole_coupling_size_MHz": 21.9, "highest_NQR_line_MHz": 6.36}, "Mn2": {"Vzz_1e21_V_per_m2": -2.6, "asymmetry": 0.0, "Vzz_axis": "along c", "isotope": "55Mn", "quadrupole_coupling_size_MHz": 20.8, "highest_NQR_line_MHz": 6.24}, "Mn3": {"Vzz_1e21_V_per_m2": 3.25, "asymmetry": 0.63, "Vzz_axis": "at right angles to c", "isotope": "55Mn", "quadrupole_coupling_size_MHz": 25.9, "highest_NQR_line_MHz": 7.29}, "Mn4": {"Vzz_1e21_V_per_m2": -3.0, "asymmetry": 0.59, "Vzz_axis": "along c", "isotope": "55Mn", "quadrupole_coupling_size_MHz": 23.9, "highest_NQR_line_MHz": 6.78}, "Mn5": {"Vzz_1e21_V_per_m2": 2.53, "asymmetry": 0.73, "Vzz_axis": "at right angles to c", "isotope": "55Mn", "quadrupole_coupling_size_MHz": 20.2, "highest_NQR_line_MHz": 5.59}, "Si1": {"Vzz_1e21_V_per_m2": -3.85, "asymmetry": 0.27}, "Si2": {"Vzz_1e21_V_per_m2": -4.12, "asymmetry": 0.56}, "Si3": {"Vzz_1e21_V_per_m2": 5.0, "asymmetry": 0.93}, "Si4": {"Vzz_1e21_V_per_m2": 7.12, "asymmetry": 0.61}}}, "structure": {"cell": {"a": 5.463, "c": 17.194}, "sites": [["Mn", "2a", 0, 0, 0.25], ["Mn", "2c", 0, 0, 0], ["Mn", "4h", 0.5, 0.5, 0.1302], ["Mn", "4i", 0, 0.5, 0.0651], ["Mn", "4i", 0, 0.5, 0.3086], ["Si", "4e", 0.3339, 0.3339, 0.25], ["Si", "8j", 0.1593, 0.3219, 0.6827], ["Si", "8j", 0.1561, 0.1977, 0.3868], ["Si", "8j", 0.2281, 0.3462, 0.9604]], "relaxed_in": "r²SCAN", "starting_structure": "a measured one from the Crystallography Open Database"}, "ground_state": {"method": "r²SCAN", "program": "dft", "energy_above_hull_meV_per_atom": 18, "magnetic_order": "ferrimagnetic"}, "notes_on_the_results": {"notes": ["By Löwdin's projections, Mn1's d orbitals hold 6.26 electrons, and dxy + dx²−y² − (dxz + dyz)/2 − dz² is −0.07, with z along the axis of Vzz; Mn3's d orbitals hold 6.28 electrons, and dxy + dx²−y² − (dxz + dyz)/2 − dz² is +0.08, with z along the axis of Vzz; Mn4's d orbitals hold 6.27 electrons, and dxy + dx²−y² − (dxz + dyz)/2 − dz² is −0.05, with z along the axis of Vzz. These counts move charge from anions to cations, so they compare only between sites with like neighbours, and to about 0.03 electron. A positive imbalance makes Vzz more positive, but uneven p orbitals, which aren't counted, often outweigh it.", "Where the asymmetry is near 1, Vzz's sign and axis say little.", "The remaining notes are on the crystal's structure and ground state.", "The crystal lies 18 meV per atom above another structure of this formula, one from our own calculations in space group C2/m."]}, "run_times": {"this_property": ["r²SCAN single point with electric field gradients (44 atoms, 100 k-points, spin-polarised): 4.1 min on 16 vCPUs (AMD EPYC).", "r²SCAN single point (44 atoms, 100 k-points, spin-polarised): 3.1 min on 16 vCPUs (AMD EPYC).", "Together these used 1.9 vCPU-hours."]}}